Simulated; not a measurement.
{"formula": "Pd5Ga3", "space_group": "Pbam", "property": "surface energy and work function", "of": {"face": "(0 1 0)", "termination": "half a plane of PdGa, with Pd at 1.11 Å beneath it as cut"}, "method": {"name": "r²SCAN on a slab", "program": "dft", "known_error": "In our r²SCAN tests, work functions were 0.2 eV too low on average and up to 0.7 (37 faces of 16 crystals), and five elements' mean surface energies within 21% of measurement; compounds' are untested."}, "notes": ["The surface stress is rough: in our test on one face of a metal, it went from 0.8 to 1.9 N/m with the mesh and the thickness.", "The cut leaves half of one plane on each side, and a face that ends in a whole plane can have very different values.", "The cut breaks 31.8 Pd–Ga (2.51 to 2.79 Å) and 18.2 Pd–Pd (2.86 to 3.02 Å) bonds per nm², for the two new faces together.", "The slab is bare and stoichiometric. A learned potential (PET-OMat) chose its cut and starting positions, from which r²SCAN relaxed it. A reconstruction may have been missed, and no other thickness was tried."], "caution": "The crystal's structure or ground state is in some doubt; see the notes after the results.", "values": {"surface_energy_J_per_m2": 1.48, "work_function_eV": 4.58, "tensile_surface_stress_averaged_over_directions_N_per_m": 1.9, "outer_atoms_move_out_from_slab_middle_A": {"Pd": -0.32, "Ga": -0.05}}, "structure": {"cell": {"a": 5.463, "b": 10.586, "c": 4.029}, "sites": [["Pd", "2a", 0, 0, 0], ["Pd", "4g", 0.0987, 0.2688, 0], ["Pd", "4h", 0.1878, 0.6046, 0.5], ["Ga", "2c", 0, 0.5, 0], ["Ga", "4h", 0.1514, 0.8541, 0.5]], "relaxed_in": "r²SCAN", "starting_structure": "a calculated one from the Materials Project", "slab": {"atoms": 32, "thickness_A": 10.6, "surface_cell": {"a": 5.46, "b": 8.06, "gamma": 90.0}}}, "ground_state": {"method": "r²SCAN", "program": "dft", "energy_above_hull_meV_per_atom": 13, "magnetic_order": "none"}, "notes_on_the_results": {"notes": ["Another cut of this face gives 1.44 J/m², as the mean of its two sides.", "Another cut of this face gives 1.42 J/m², as the mean of its two sides.", "Another cut of this face gives 1.43 J/m², as the mean of its two sides.", "The remaining notes are on the crystal's structure and ground state.", "Learned potentials relaxed some other structures of this formula and put them higher, and DFT didn't calculate them, so one may still be lower."]}, "run_times": {"this_property": ["The learned potential PET-OMat, first guess at the structure, which DFT may not use (16 atoms): 11 s on 4 vCPUs (Intel Xeon).", "The learned potential PET-OMat, screening and relaxations of candidate slabs, 3 runs (at most 112 atoms): from 50 s (1 face) to 3.0 min (14 faces) on 16 vCPUs (AMD EPYC), summing to 4.8 min.", "r²SCAN relaxation in a fixed cell, 6 runs (cell with vacuum): from 27 s (16 atoms, 63 k-points, 4 steps) to 4.0 min (80 atoms, 16 k-points, 5 steps) on 16 vCPUs (Intel Xeon), summing to 11 min.", "r²SCAN single point, 11 runs: from 29 s (16 atoms, 140 k-points, cell with vacuum) to 4.4 min (80 atoms, 36 k-points, cell with vacuum) on 16 vCPUs (Intel Xeon), summing to 14 min.", "Together these used 7.9 vCPU-hours.", "These runs were for 6 cuts of its faces together."]}}